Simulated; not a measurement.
{"formula": "GeO2", "space_group": "P4_12_12", "property": "piezoelectric response", "method": {"name": "r²SCAN, from the Berry phases and stresses of strained cells, the Born charges and the vibrations at Γ, at 0 K", "program": "dft", "known_error": "In our tests of r²SCAN on three crystals like wurtzite, d₃₃ was 2 to 20% from the measured one, and a soft crystal's coefficients, or those whose electrons' and atoms' parts largely cancel, can be much further off."}, "notes": ["The coefficients are the independent ones of one domain, in Voigt's notation, with x along a and y in the plane of a and b. e is for a held strain, and d for a free crystal. Both change sign in the inverted crystal.", "The remaining notes are on the crystal's structure and ground state.", "The gap in r²SCAN is typically 20 to 30% too narrow, by our tests."], "caution": "Some of these results are doubtful; see the notes after them.", "values": {"largest_longitudinal_e_C_per_m2": 0.0, "largest_longitudinal_d_pC_per_N": 0.0, "largest_shear_d_pC_per_N": 0.4, "size_of_hydrostatic_d_pC_per_N": 0.0, "largest_longitudinal_g_mV_m_per_N": 0.0, "largest_thickness_coupling_k2_percent": 0.0, "largest_shear_thickness_coupling_k2_percent": 0.0, "largest_clamped_film_e31f_C_per_m2": 0.02, "largest_harvesting_figure_GPa": 0.01, "e_C_per_m2": {"e14": 0.02}, "d_pC_per_N": {"d14": 0.4}, "elastic_constants_GPa": {"C11": 47.9, "C12": 2.7, "C13": 9.7, "C33": 42.8, "C44": 46.6, "C66": 12.8}}, "structure": {"cell": {"a": 4.98, "c": 7.11}, "sites": [["Ge", "4a", 0.1742, 0.1742, 0], ["O", "8b", 0.1671, 0.7742, 0.4573]], "relaxed_in": "r²SCAN", "starting_structure": "a calculated one from the Materials Project"}, "ground_state": {"method": "r²SCAN", "program": "dft", "energy_above_hull_meV_per_atom": 72, "magnetic_order": "none"}, "notes_on_the_results": {"notes": ["Its symmetry allows a shear response alone, and no longitudinal one. Of e₁₄, +0.07 comes from the electrons with the atoms held, and −0.05 from the atoms' shifts.", "A plate's most nearly longitudinal thickness vibration has a coupling k² of under 0.1%, however the plate is cut. A shear thickness vibration's k² is under 0.1% in any cut.", "In a film that its substrate holds in the plane, the transverse coefficient e₃₁,f, which is the charge on its faces for a stretch in the plane, is up to 0.02 C/m² in size, with the film's normal along (x, y, z) = (0.38, 0.93, 0.04). The harvesting figure e₃₁,f²/ε is under 0.1 GPa.", "The largest shear coefficient of any cut is 0.4 pC/N in size, with the field along any direction normal to c, and the shear in the plane normal to the field. The crystal isn't polar, so an equal pressure on all sides gives no polarisation.", "No total e here reaches 0.1 C/m², and two programs' values can differ by 0.02 C/m², so e and the figures that follow from it are rough.", "The remaining notes are on the crystal's structure and ground state.", "The crystal lies 72 meV per atom above another structure of this formula, one from the Materials Project in space group P4_2/mnm."]}, "run_times": {"this_property": ["r²SCAN DFPT Γ-point phonons, permittivity and Born charges with their ground state (12 atoms, 64 k-points, further k-points of its own for the field's response): 24 s on 16 vCPUs (AMD EPYC).", "r²SCAN single point with Berry-phase polarisation, 5 runs (12 atoms, 100 k-points): 19 to 36 s each on 4 vCPUs (AMD EPYC), summing to 2.2 min.", "Together these used 15 vCPU-minutes."]}}